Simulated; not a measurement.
{"formula": "InGa2PaBr8", "space_group": "P2/m", "property": "effective masses", "method": {"name": "r²SCAN+rVV10 without spin–orbit coupling or phonons, as the bare bands' conductivity masses, averaged over each edge's carriers at 300 K", "program": "The DFT code and BoltzTraP2 26.3.1"}, "notes": ["A carrier's mass is the harmonic mean over directions.", "The distance to the next band is the least at one k-point, among the states within 0.1 eV of the edge.", "A density-of-states mass gives the effective density of states at 300 K, and can lie under the conductivity mass where a band isn't parabolic.", "Values are capped at 50 mₑ. A heavier mass is only rough, and the interpolation's noise can make it far too light.", "In reality an actinide's 5f bands are much changed by spin–orbit coupling and by correlation, which are left out, so the figures for any edge that is made of them are only a rough guide.", "Coordinates of k are in the reciprocal axes of the conventional cell.", "The remaining notes are on the crystal's structure and ground state.", "Few compounds of Pa have been made, so a missing competing phase is likelier than usual.", "Where empty 5f levels set the gap, that in r²SCAN+rVV10 can be far narrower than a hybrid functional's, and we haven't tested it against measurement.", "With spin–orbit coupling a gap in r²SCAN+rVV10 is usually too narrow, so it needn't be nearer the real one than the gap without."], "caution": "Some of these results are doubtful; see the notes after them.", "structure": {"cell": {"a": 6.634, "b": 9.108, "c": 7.244, "beta": 89.91}, "sites": [["In", "1a", 0, 0, 0], ["Ga", "2l", 0.5, 0.2209, 0.5], ["Pa", "1b", 0, 0.5, 0], ["Br", "2m", 0.2654, 0, 0.3564], ["Br", "2n", 0.2126, 0.5, 0.3161], ["Br", "4o", 0.2456, 0.2843, 0.8656]], "relaxed_in": "r²SCAN+rVV10", "starting_structure": "a calculated one from the Alexandria database"}, "values": {"electron_mass_mₑ": "over 50", "electron_masses_by_direction_mₑ": {"at 2° from a": "over 50", "at 2° from the normal to the ab plane": "over 50", "along b": "over 50"}, "electron_mass_within_layers_mₑ": "over 50", "electron_density_of_states_mass_mₑ": 27, "effective_density_of_conduction_states_at_300_K_per_cm3": 3.5e+21, "conduction_bottom_at": "zone-boundary point k = (0.5, 0, 0.5)", "distance_to_the_next_conduction_band_eV": 0.17, "hole_mass_mₑ": 1.9, "hole_masses_by_direction_mₑ": {"at 6° from c": 1.5, "along b": 2.0, "at 6° from the normal to the bc plane": 2.5}, "hole_mass_within_layers_mₑ": 1.9, "hole_density_of_states_mass_mₑ": 2.2, "effective_density_of_valence_states_at_300_K_per_cm3": 8.2e+19, "valence_top_at": "zone-boundary point k = (0.5, 0, 0)", "distance_to_the_next_valence_band_eV": 0.06}, "ground_state": {"method": "r²SCAN+rVV10", "program": "dft", "energy_above_hull_meV_per_atom": 112, "magnetic_order": "none"}, "notes_on_the_results": {"notes": ["The conduction band comes within 0.02 eV of its bottom at the zone-boundary point k = (0.5, 0, 0) too.", "Electrons, whose edge lies at the zone-boundary point k = (0.5, 0, 0.5): 470 mₑ at 2° from a, 3000 at 2° from the normal to the ab plane and 4100 along b, with a harmonic mean of 1100. Within the layers the mass runs from 820 mₑ along [101] to 4100 along b, with a harmonic mean of 1400. Their band comes within 0.02 eV of that edge at the zone-boundary point k = (0.5, 0, 0), where the gap counts as direct. Their density-of-states mass, with all bands and valleys, is 26.8 mₑ. At the edge's own wavevector, the next band lies 0.21 eV higher. Among the states within 0.1 eV of the edge, that vertical distance falls to about 0.17 eV.", "HSE06 puts the valence top at zone-boundary point k = (0, 0.5, 0), so the holes' masses may differ from these.", "The gap of these bands, 0.82 eV, is well under HSE06's with spin–orbit coupling, 1.47, so their edges may be other states than the real ones, or have other shapes."], "on_the_method": {"known_error": "We have no test on bands as narrow as its electrons', whose masses depend strongly on the functional, and whose real carriers often hop as small polarons."}}, "run_times": {"this_property": ["r²SCAN+rVV10 single point with band energies, 5 runs (12 atoms, 60 k-points): from 13 s (bands at 44 k-points) to 30 s (bands at 320 k-points) on 16 vCPUs (Intel Xeon), summing to 96 s.", "BoltzTraP2, band interpolation and Boltzmann transport (12 atoms, 7 bands, 548 irreducible k-points): 5 s on 4 vCPUs (AMD EPYC).", "Together these used 26 vCPU-minutes."]}}